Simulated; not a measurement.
{"formula": "CaAgVO4", "space_group": "Pnma", "property": "Seebeck coefficient against doping and temperature", "of": {"carriers": "holes"}, "method": {"name": "Boltzmann equation at a constant relaxation time, on r²SCAN's bands with spin–orbit coupling", "program": "The DFT code and BoltzTraP2 26.3.1", "known_error": "In our only tests with gaps over 1 eV in r²SCAN, on three oxides and TiCoSb, whose gaps reach 2.2 eV, it fell short of all 14 measured coefficients, typically by a third. Our checks add no k-points between the lines that a note describes, so a value can occasionally be off by several times what they show, above all where many bands cross near an edge, as in a supercell."}, "notes": ["Each mass is that of one parabolic band with as many holes and the same conductivity or Seebeck coefficient.", "The values without an axis are for grains of all orientations side by side.", "While one sign of carrier conducts, the coefficient depends on how the relaxation time changes with energy, and not on its length. The second set of values has scattering in proportion to the density of states, which in doped crystals missed measurements by more, nearly always falling short, and sometimes had the wrong sign.", "Doping only moves the Fermi level in the static crystal's bands, which is crude at 10²¹ per cm³. Phonon drag and polarons are left out, and whether the crystal can be so doped or so heated isn't calculated.", "The remaining notes are on the crystal's structure and ground state.", "r²SCAN puts Cu's and Ag's filled d levels too high, so such a compound's gap is typically 0.8 to 1.5 eV too narrow, and can close."], "caution": "Some of these results are doubtful; see the notes after them.", "values": {"net_doping_per_cm3": [1e+18, 1e+19, 1e+20, 1e+21], "seebeck_coefficient_microvolt_per_K": {"300 K": [692, 494, 302, 136], "600 K": [781, 583, 385, 193], "900 K": [815, 617, 418, 221]}, "seebeck_coefficient_with_scattering_by_density_of_states_microvolt_per_K": {"300 K": [612, 414, 223, 86], "600 K": [732, 534, 339, 165], "900 K": [791, 593, 396, 208]}, "seebeck_coefficient_by_axis_microvolt_per_K": {"a": {"300 K": [687, 489, 296, 129], "600 K": [773, 575, 377, 185], "900 K": [809, 610, 412, 215]}, "b": {"300 K": [717, 519, 325, 152], "600 K": [799, 601, 403, 207], "900 K": [829, 631, 432, 234]}, "c": {"300 K": [692, 494, 302, 140], "600 K": [785, 586, 389, 197], "900 K": [817, 618, 420, 222]}}, "conductivity_over_relaxation_time_1e18_per_ohm_m_s": {"300 K": [0.014, 0.14, 1.3, 12], "600 K": [0.011, 0.11, 1.1, 11], "900 K": [0.01, 0.1, 0.99, 9.5]}, "conductivity_over_relaxation_time_by_axis_1e18_per_ohm_m_s": {"a": {"300 K": [0.021, 0.21, 2.1, 18], "600 K": [0.017, 0.17, 1.7, 15], "900 K": [0.014, 0.14, 1.4, 13]}, "b": {"300 K": [0.0053, 0.053, 0.53, 5.5], "600 K": [0.0053, 0.053, 0.53, 5.3], "900 K": [0.005, 0.05, 0.5, 4.9]}, "c": {"300 K": [0.014, 0.14, 1.4, 13], "600 K": [0.012, 0.12, 1.2, 12], "900 K": [0.011, 0.11, 1.1, 10]}}, "fermi_level_below_the_valence_band_top_eV": {"300 K": [-0.14, -0.08, -0.02, 0.07], "600 K": [-0.34, -0.22, -0.1, 0.03], "900 K": [-0.57, -0.39, -0.21, -0.01]}, "conductivity_mass_in_electron_masses": {"300 K": [2.1, 2.1, 2.1, 2.3], "600 K": [2.5, 2.5, 2.5, 2.6], "900 K": [2.8, 2.8, 2.8, 3.0]}, "seebeck_mass_in_electron_masses": {"300 K": [4.7, 4.7, 4.8, 5.3], "600 K": [4.6, 4.6, 4.6, 4.5], "900 K": [4.0, 4.0, 4.0, 3.8]}, "highest_power_factor_over_relaxation_time_1e10_W_per_m_K2_s": {"300 K": 23, "600 K": 40, "900 K": 46}, "doping_at_that_power_factor_per_cm3": {"300 K": 9e+20, "600 K": 1e+21, "900 K": 1e+21}, "seebeck_coefficient_at_that_power_factor_microvolt_per_K": {"300 K": 141, "600 K": 193, "900 K": 221}, "gap_of_these_bands_eV": 2.49}, "structure": {"cell": {"a": 7.035, "b": 5.896, "c": 9.346}, "sites": [["Ag", "4c", 0.2166, 0.25, 0.062], ["Ca", "4c", 0.4988, 0.25, 0.7651], ["V", "4c", 0.2417, 0.25, 0.3967], ["O", "4c", 0.0316, 0.25, 0.4844], ["O", "4c", 0.4191, 0.25, 0.5207], ["O", "8d", 0.2434, 0.509, 0.79]], "relaxed_in": "r²SCAN", "starting_structure": "a calculated one from the Materials Cloud three-dimensional crystals database, as copied in the data set Massive Atomic Diversity"}, "ground_state": {"method": "r²SCAN", "program": "dft", "energy_above_hull_meV_per_atom": 0, "magnetic_order": "none"}, "notes_on_the_results": {"notes": ["The bands have a gap of 2.49 eV, against a gap of 2.51 eV without spin–orbit coupling.", "Within 0.3 eV of their top, the valence bands have maxima at a point near k = (0.37, 0, 0) (2 valleys), at a point near k = (0.38, 0.5, 0.5) (2 valleys, 0.08 eV lower) and at the zone-boundary point k = (0.5, 0.5, 0.5) (one valley, shared by 2 bands, 0.14 eV lower). Here k is in the reciprocal axes of the conventional cell. Valleys with a barrier of under 15 meV between them count as one. Where two bands cross, the interpolation can make the crossing look like a valley.", "The sums count the calculated bands' states within 1.2 eV of the band edges, with BoltzTraP2's limit on the Fermi function's argument (fd._FD_XMAX) set to 60. For the second set, our script finds the mean squared velocity at each energy in bins of 0.005 meV, on up to eight randomly shifted k-meshes.", "BoltzTraP2 interpolated the bands from 450 k-points that symmetry leaves distinct, and misses further points near the edges by about 2 meV. The crystal's lattice planes lie up to 9.3 Å apart, so each k-point near a band edge was put on a line of 12 across the zone, at right angles to those planes. As a check, the sums were repeated with lines of half as many, and with a Fourier series that is smoother from one line to the next, each time with other random shifts. That changes the given tables of Seebeck coefficients and conductivities by 4% or less, with a coefficient's size taken as at least 86 μV/K and at most 500.", "The highest power factor is sought among the dopings of 10¹⁷ to 10²¹ per cm³ that give the coefficient the carriers' own sign, and leave the Fermi level within 0.5 eV of the gap. At 600 and 900 K it is still rising at one of those limits."]}, "run_times": {"this_property": ["r²SCAN+SOC single point with band energies, 4 runs (28 atoms, 24 k-points): from 49 s (bands at 26 k-points) to 1.7 min (bands at 78 k-points) on 16 vCPUs (AMD EPYC), summing to 5.1 min.", "r²SCAN+SOC single point with band energies, 2 runs (28 atoms, 24 k-points): 6.6 min (bands at 121 k-points) and 7.0 min (bands at 120 k-points) on 16 vCPUs (Intel Xeon).", "BoltzTraP2, band interpolation and Boltzmann transport, 3 runs (28 atoms, 22 bands): from 15 s (450 irreducible k-points) to 22 s (290 irreducible k-points) on 4 vCPUs (AMD EPYC), summing to 54 s.", "BoltzTraP2, band interpolation and search for valleys (28 atoms, 22 bands, 215 irreducible k-points): 2 s on 4 vCPUs (AMD EPYC).", "Together these used 5.0 vCPU-hours."]}}